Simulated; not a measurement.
{"subject": "Diffusion of one Mn adatom at an A step (with a square microfacet) of Ti(0001)", "series": ["Adatoms at an A step (with a square microfacet) of Ti(0001), in which the adatom changes", "Mn adatoms at an A step (with a square microfacet) of metals' close-packed faces, in which the substrate's metal changes"], "substrate": "The cell has Ti₁₀₈ and one adatom, in 8.70 × 20.62 Å at 90°, and is 25.1 Å high. It was cut from the hcp crystal (a = 2.901 Å in PBEsol, and r²SCAN+rVV10's c/a of 1.580), with close-packed rows along x, and its lowest 54 atoms are held. The slab is the vicinal (1 0 -1 8) face, whose straight steps have no kinks and lie only four or five rows apart. In PBEsol the slab's moments of over 0.3 μB are of both signs. The clean slab was relaxed in each semilocal method, also from one random shake, which found nothing lower by over 0.02 eV. No other reconstruction was tried, whatever the real face does.", "method": {"PBEsol": "Plane-wave PAW in the DFT code, with a cutoff of 420 eV (the middle of a smooth one), 4 × 2 k-points shifted off Γ, Gaussian smearing of 0.15 eV extrapolated to zero, and a dipole correction. Spin is collinear, with a free moment. Each site and saddle is converged to 0.03 eV/Å on DFT's own forces, and each saddle's DFT curvature along its path is negative or nearly zero, unless a doubt says otherwise. Forces had an SCF tolerance of 1e-6 eV an atom, which is looser than the default. Each energy had the default, and the program's search for lower electronic states. In a magnetic slab that search keeps the order of the slab's moments.", "r²SCAN+rVV10": "Converged in the same way at its own lattice constant (+0.9%), with a cutoff of 510 eV. PBEsol's points didn't give its barriers, so it had a search of its own, from those paths.", "RPBE": "Converged in the same way at its own lattice constant (+2.3%), with a cutoff of 420 eV. PBEsol's points didn't give its barriers, so it had a search of its own, from those paths.", "search": "The learned potential PET-OMat-S v1.0.0, corrected to this case's 110 PBEsol points, proposed the structures. From 20 unlike places it found 9 sites and traced 13 paths between sites, and 4 exchanges with one surface atom, of which DFT followed the lowest if it came within about 0.6 eV of the hops. Every energy here is DFT's, but which sites a saddle joins, and the stability of each point in other directions, rest on that corrected potential.", "left_out": "The energies have no zero-point or thermal part, and no spin–orbit coupling. The cell is neutral, and the surface has no defects but those named."}, "known_errors": ["Against 5 measured barriers along steps, r²SCAN+rVV10's median error is 35% (0.27 eV), and against 10 measured Ehrlich–Schwoebel barriers it is 0.15 eV (120% of their mean size), with 0.68 eV the worst. PBEsol's are 39% and 136%, and RPBE's 30% and 98%. Always guessing the median measured value would err by 18% and 0.05 eV (44%), so both miss our marks. It was noticed afterwards that one measured descent probably counts from a trap at the step's brink. Counted so, r²SCAN+rVV10's median error falls to 0.10 eV (85%), which still misses. Real steps have kinks, at which descent can be easier. On flat faces, mostly of metals, r²SCAN+rVV10's barriers have a median error of 26% against 87 measurements, which misses our mark of 20%.", "Against 26 measured adsorption energies of metal atoms, nearly all on metals, r²SCAN+rVV10's median error is 26% (0.53 eV; always guessing the measured median gives 15%), and it binds too strongly in 21. That misses our mark of 10%.", "A harder search from other starts, begun on another potential, was made for 7 random cases of this sort (1 slower one had not ended, and may do worse). It changed none of 27 barriers by over 0.03 eV, and 1 more had a value in only one of the searches. Rearranged structures are only met by chance, and it met one over 0.1 eV below the usual search's lowest in none of those cases.", "In 4 random cases at steps, one more layer with a finer k-mesh and more vacuum changed barriers by a mean of 0.02 eV (4% of their mean size) and at most 0.05 eV, and adsorption energies by a mean of 0.01 eV (1% or less of their mean size) and at most 0.01 eV. It changed one case's Ehrlich–Schwoebel barriers by more, from +0.09 to -0.06 eV by a hop, and from -0.07 to -0.16 by exchange. Wider terraces weren't tried. "], "meanings": "An adsorption energy is from the clean slab and the free atom, and is negative where the atom binds. The terrace's hop runs along the step, between the first and second rows behind the edge's own. A barrier for descending counts from the lowest site at the brink, or from the terrace's if the brink has none. An Ehrlich–Schwoebel barrier is the descent's saddle less that of the terrace's hop. In an exchange the adatom takes the place of an atom of the edge, and pushes it out to the step's foot. Exchange on the terrace and along the foot isn't covered, though on some (100) faces it is the terrace's easier move.", "doubts": ["Some of these results are doubtful; see the notes after them."], "energies_eV": {"barrier for hopping on the terrace": {"PBEsol": 0.095, "RPBE": 0.043}, "barrier for hopping along the step's foot": {"PBEsol": 0.598, "r²SCAN+rVV10": 0.349, "RPBE": 0.308}, "barrier for descending by a hop": {"r²SCAN+rVV10": 1.023}, "barrier for descending by exchange": {"r²SCAN+rVV10": 0.304, "RPBE": 0.458}, "Ehrlich–Schwoebel barrier, by exchange": {"RPBE": 0.366}, "energy at the step's foot, from the terrace": {"PBEsol": -0.86, "RPBE": -0.494}, "adsorption energy at the step's foot": {"PBEsol": -4.412, "r²SCAN+rVV10": -3.62, "RPBE": -3.198}, "adsorption energy in the rearranged structure": {"PBEsol": -4.56}}, "not_found": ["r²SCAN+rVV10 has no barrier for hopping on the terrace, as its search found no stable site or no path for that."], "agreement_between_methods": ["The barrier for hopping along the step's foot spans 0.290 eV among these 3 methods, or 69% of their mean size.", "They disagree on the sign of the Ehrlich–Schwoebel barrier, by a hop.", "They disagree on the sign of the Ehrlich–Schwoebel barrier, by exchange.", "The adsorption energy at the step's foot spans 1.214 eV among these 3 methods, or 32% of their mean size.", "Of descent by a hop and descent by exchange, descent by exchange is lower in r²SCAN+rVV10 and RPBE, while the two lie within 0.02 eV in PBEsol."], "sites_and_saddles_in_PBEsol": {"terrace site": {"nearest_neighbours_A": "1 Ti at 2.40, 1 Ti at 2.41, 1 Ti at 2.74", "distance_beyond_the_edge's_row_A": -3.73, "height_over_the_edge's_row_A": 1.82, "most_displaced_atom_of_the_slab": "Ti, by 0.24 Å", "adatom's_Hirshfeld_moment_muB_along_the_top_layer's": -3.19, "change_in_the_work_function_eV": -0.11, "atoms_around_the_adatom_A": "Mn 0.00 0.00 0.00; Ti -0.97 -0.82 -2.03; Ti 0.54 1.76 -1.56; Ti 1.85 -0.78 -1.86; Ti -2.22 1.60 -1.29; Ti 3.39 1.67 -1.33; Ti 0.50 -3.33 -2.36; Ti -0.97 1.29 -3.79"}, "saddle on the terrace": {"energy_over_the_terrace_site_eV": 0.095, "nearest_neighbours_A": "1 Ti at 2.32, 2 Ti at 2.74", "distance_beyond_the_edge's_row_A": -3.96, "height_over_the_edge's_row_A": 1.93, "most_displaced_atom_of_the_slab": "Ti, by 0.27 Å", "adatom's_Hirshfeld_moment_muB_along_the_top_layer's": -3.67, "change_in_the_work_function_eV": -0.11, "adatom's_rough_share_of_the_motion_along_the_path": 0.86, "atoms_around_the_adatom_A": "Mn 0.00 0.00 0.00; Ti 0.00 -0.54 -2.26; Ti 1.39 1.88 -1.42; Ti -1.39 1.88 -1.42; Ti -2.83 -0.62 -1.88; Ti 2.83 -0.62 -1.88; Ti 0.00 1.67 -3.82"}, "site at the brink": {"energy_over_the_terrace_site_eV": -0.233, "nearest_neighbours_A": "1 Ti at 2.01, 1 Ti at 2.26, 1 Ti at 2.39", "distance_beyond_the_edge's_row_A": -1.2, "height_over_the_edge's_row_A": 1.46, "most_displaced_atom_of_the_slab": "Ti, by 0.18 Å", "adatom's_Hirshfeld_moment_muB_along_the_top_layer's": -0.01, "change_in_the_work_function_eV": 0.01, "atoms_around_the_adatom_A": "Mn 0.00 0.00 0.00; Ti -0.20 1.66 -1.12; Ti 1.18 -0.78 -1.76; Ti -1.59 -0.78 -1.60; Ti 2.58 1.36 -1.07; Ti -3.12 1.39 -1.10; Ti -0.23 -3.32 -2.07; Ti 1.22 1.33 -3.49; Ti -1.70 1.26 -3.43; Ti -0.27 -1.30 -3.98"}, "saddle of the descent by a hop": {"energy_over_the_terrace_site_eV": -0.018, "nearest_neighbours_A": "1 Ti at 2.02, 1 Ti at 2.33", "distance_beyond_the_edge's_row_A": -0.8, "height_over_the_edge's_row_A": 1.22, "most_displaced_atom_of_the_slab": "Ti, by 0.62 Å", "adatom's_Hirshfeld_moment_muB_along_the_top_layer's": -0.03, "change_in_the_work_function_eV": -0.04, "adatom's_rough_share_of_the_motion_along_the_path": 0.27, "atoms_around_the_adatom_A": "Mn 0.00 0.00 0.00; Ti -0.72 1.66 -0.91; Ti 0.85 -1.38 -1.68; Ti 2.05 1.06 -0.84; Ti -1.86 -1.00 -1.39; Ti 0.60 0.79 -3.24; Ti -3.66 0.99 -1.02; Ti -2.27 0.88 -3.29; Ti 3.66 -1.27 -1.38"}, "site at the step's foot": {"energy_over_the_terrace_site_eV": -0.86, "nearest_neighbours_A": "2 Ti at 2.26, 2 Ti at 2.29", "distance_beyond_the_edge's_row_A": 1.82, "height_over_the_edge's_row_A": -0.46, "most_displaced_atom_of_the_slab": "Ti, by 0.15 Å", "adatom's_Hirshfeld_moment_muB_along_the_top_layer's": 0.0, "change_in_the_work_function_eV": 0.06, "atoms_around_the_adatom_A": "Mn 0.00 0.00 0.00; Ti -1.48 0.34 -1.67; Ti 1.47 0.34 -1.67; Ti 1.43 -1.78 0.16; Ti -1.43 -1.79 0.15; Ti 0.00 -2.01 -2.12; Ti 0.00 2.72 -1.07; Ti 0.00 1.62 -3.67; Ti 2.85 -2.17 -2.17; Ti -2.85 -2.17 -2.17"}, "saddle along the step's foot": {"energy_over_the_terrace_site_eV": -0.262, "nearest_neighbours_A": "1 Ti at 2.24, 2 Ti at 2.61", "distance_beyond_the_edge's_row_A": 2.88, "height_over_the_edge's_row_A": -0.46, "most_displaced_atom_of_the_slab": "Ti, by 0.21 Å", "adatom's_Hirshfeld_moment_muB_along_the_top_layer's": -2.83, "change_in_the_work_function_eV": 0.02, "adatom's_rough_share_of_the_motion_along_the_path": 0.8, "atoms_around_the_adatom_A": "Mn 0.00 0.00 0.00; Ti 0.00 -0.74 -2.12; Ti 1.41 1.74 -1.34; Ti -1.41 1.74 -1.34; Ti 0.00 -2.74 -0.32; Ti 2.79 -0.74 -1.78; Ti -2.79 -0.74 -1.78; Ti 2.88 -2.93 -0.13; Ti -2.88 -2.93 -0.13"}, "rearranged structure": {"energy_over_the_terrace_site_eV": -1.008, "nearest_neighbours_A": "1 Ti at 2.30, 1 Ti at 2.34, 1 Ti at 2.38, 1 Ti at 2.40, 1 Ti at 2.41, 1 Ti at 2.44", "distance_beyond_the_edge's_row_A": -0.51, "height_over_the_edge's_row_A": -0.37, "most_displaced_atom_of_the_slab": "Ti, by 1.93 Å, with its neighbours 1 Mn at 2.41, 1 Ti at 2.50, 1 Ti at 2.59, 1 Ti at 2.76 Å", "adatom's_Hirshfeld_moment_muB_along_the_top_layer's": -0.04, "change_in_the_work_function_eV": -0.11, "atoms_around_the_adatom_A": "Mn 0.00 0.00 0.00; Ti -1.46 -1.77 0.06; Ti -2.05 1.02 0.48; Ti 1.64 0.23 -1.71; Ti -1.38 0.18 -1.95; Ti 1.14 1.96 0.83; Ti 1.57 -1.85 0.18; Ti -0.13 2.58 -1.23; Ti 0.12 -2.22 -2.16; Ti 3.24 0.48 0.51; Ti 2.89 2.61 -1.20; Ti 0.10 1.52 -3.83"}}, "clean_surface": {"work_function_eV": {"PBEsol": 4.03, "r²SCAN+rVV10": 3.87, "RPBE": 3.72}, "largest_Hirshfeld_moment_of_an_atom_muB": {"PBEsol": 0.54, "r²SCAN+rVV10": 1.8, "RPBE": 1.23}}, "free_atom": {"moment_muB": {"PBEsol": 5.0, "r²SCAN+rVV10": 5.0, "RPBE": 5.0}}, "notes_on_the_results": {"doubts": ["The search met a structure in which the atom has gone beneath the surface, or displaced or reacted with its atoms, and which is 0.15 eV lower in PBEsol. So any barriers are those of a metastable adatom. In PBEsol that structure is the exchange's end.", "In PBEsol a path between sites leads down into a rearranged structure, on the corrected potential. It wasn't counted as a hop, so the atom may well sink or react before it hops, and no rates are given.", "The separate search in r²SCAN+rVV10 and RPBE gave a lower barrier for hopping along the step's foot. Its saddle isn't quite PBEsol's, so the difference may be a missed path's, and not the functional's.", "At the saddle on the terrace the curvature along the estimated path is +0.32 eV/Å² in RPBE, so it may be a shallow dip beside a slightly higher saddle.", "For the site at the step's foot and saddle along the step's foot, the program warned in PBEsol that it couldn't confirm the electronic state as the lowest.", "The methods give the adatom unlike spins at its lowest site, with 0.0 μB in PBEsol, 4.1 μB in r²SCAN+rVV10 and 3.7 μB in RPBE."]}, "run_times": ["r²SCAN+rVV10 relaxation of a bulk metal in the DFT code (2 atoms): 12 s on 8 vCPUs (AMD EPYC).", "r²SCAN+rVV10 relaxation of a clean slab (108 atoms): 258 s on one H100.", "PBEsol relaxation of a bulk metal in the DFT code (2 atoms): 9 s on 8 vCPUs (AMD EPYC).", "PBEsol relaxation of a clean slab (108 atoms): 36 s on one H100.", "PBEsol relaxation of a clean slab (108 atoms): 3,318 s on 16 vCPUs (Intel Xeon 6975P-C).", "search for sites and paths on the learned potential PET-OMat-S v1.0.0 (109 atoms): 997 s on 8 vCPUs (AMD EPYC).", "PBEsol single points that steer the search in the DFT code, 10 runs (109 atoms): 85 to 127 s each on one H100.", "search for sites and paths on the learned potential PET-OMat-S v1.0.0, corrected to the DFT points so far, 20 runs (109 atoms): 460 to 1,567 s each on 8 vCPUs (AMD EPYC, Intel Xeon).", "PBEsol points that settle a minimum, and its search for lower states, in the DFT code, 6 runs (109 atoms): 80 to 135 s each on one H100.", "PBEsol points that settle a saddle, and its search for lower states, in the DFT code, 10 runs (109 atoms): 115 to 718 s each on one H100.", "PBEsol single point of a clean slab, with the search for lower states, in the DFT code (108 atoms): 70 s on one H100.", "PBEsol states of a free atom in the DFT code (1 atoms): 10 s on 8 vCPUs (AMD EPYC).", "PBEsol single points for the adatom's vibrations in the DFT code, 4 runs (109 atoms): 60 to 71 s each on one H100.", "r²SCAN+rVV10 single point of a clean slab, with the search for lower states, in the DFT code (108 atoms): 68 s on one H100.", "r²SCAN+rVV10 states of a free atom in the DFT code (1 atoms): 39 s on 8 vCPUs (AMD EPYC).", "r²SCAN+rVV10 points that settle a saddle, and its search for lower states, in the DFT code, 10 runs (109 atoms): 113 to 728 s each on one H100.", "r²SCAN+rVV10 points that settle a minimum, and its search for lower states, in the DFT code, 8 runs (109 atoms): 125 to 334 s each on one H100.", "r²SCAN+rVV10 single points that steer the search in the DFT code, 11 runs (109 atoms): 41 to 94 s each on one H100.", "search for sites and paths on the learned potential PET-OMat-S v1.0.0, corrected to the DFT points so far, 2 runs (109 atoms): 1,007 to 1,154 s each on 16 vCPUs (AMD EPYC).", "RPBE relaxation of a bulk metal in the DFT code (2 atoms): 9 s on 8 vCPUs (AMD EPYC).", "RPBE relaxation of a clean slab, 2 runs (108 atoms): 24 to 63 s each on one H100.", "RPBE single point of a clean slab, with the search for lower states, in the DFT code (108 atoms): 40 s on one H100.", "RPBE states of a free atom in the DFT code (1 atoms): 13 s on 8 vCPUs (AMD EPYC).", "RPBE points that settle a saddle, and its search for lower states, in the DFT code, 20 runs (109 atoms): 76 to 494 s each on one H100.", "RPBE points that settle a minimum, and its search for lower states, in the DFT code, 9 runs (109 atoms): 56 to 146 s each on one H100.", "RPBE single points that steer the search in the DFT code, 9 runs (109 atoms): 26 to 83 s each on one H100."]}